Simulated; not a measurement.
{"formula": "CaFe2PN", "space_group": "Cmcm", "property": "relaxed structure and formation energy", "method": {"name": "r²SCAN", "program": "dft", "known_error": "On magnetic metals in our tests, it missed measured formation enthalpies by 0.08 eV per atom and volumes by 2% on average. Its competing phases and elements may have used any of our builds. Put on one zero, their energies agreed within 0.13 meV per atom in nine of ten, but about one magnetic run in fifty ended in another state."}, "notes": ["A learned potential took the relaxation's first steps, and DFT finished it. No distortion of lower symmetry was looked for, except any that an order of spins or orbitals brings, so the crystal may be unstable against one.", "The hull is built from a list of measured and predicted phases of these elements, in the same method. Most of those were relaxed by a learned potential and then loosely by DFT, which in a few left the potential's cell as it was.", "In our tests the cohesive energies of 22 transition metals missed by 0.4 eV per atom on average, and a compound carries its elements' errors in proportion.", "Our list of phases has no other structure of this formula, so none was compared.", "r²SCAN can give a metal moments that are too large, or that the real one lacks, and can choose the wrong order.", "r²SCAN puts the magnetic metals Cr, Fe and Co too low in energy beside many of their compounds, so this crystal's energy above the hull may be too high."], "caution": "Some of these results are doubtful; see the notes after them.", "structure": {"cell": {"a": 3.543, "b": 10.793, "c": 6.945}, "sites": [["Ca", "4c", 0, 0.4623, 0.25], ["Fe", "8f", 0, 0.166, 0.051], ["P", "4c", 0, 0.7346, 0.25], ["N", "4a", 0, 0, 0]], "relaxed_in": "r²SCAN", "before_relaxation": {"source": "a calculated one from the Alexandria database", "space_group": "Cmcm", "cell": {"a": 3.62, "b": 10.4, "c": 6.622}, "sites": [["Ca", "4c", 0, 0.4544, 0.25], ["Fe", "8f", 0, 0.1645, 0.0546], ["P", "4c", 0, 0.7296, 0.25], ["N", "4a", 0, 0, 0]]}}, "values": {"formation_energy_eV_per_atom": -0.808, "energy_above_hull_meV_per_atom": 5, "cohesive_energy_eV_per_atom": 4.73, "band_gap_eV": 0.0, "states_at_fermi_level_per_eV_per_atom": 0.1, "unenhanced_sommerfeld_coefficient_mJ_per_K2_per_mol_of_atoms": 0.24, "density_g_per_cm3": 4.92, "volume_Å3_per_atom": 13.28, "magnetic_order": "antiferromagnetic", "kind_of_order_is_decided_in_this_method": true, "net_moment_μB_per_formula_unit": 0.0, "dimensions_of_bonding": 3, "is_polar": false, "nearest_neighbours_Å": {"Fe–N": 1.83, "Fe–P": 2.35, "Ca–N": 2.51}, "neighbours": {"Ca": "4 N at 2.51 Å and 3 P (1 at 2.94 and 2 at 3.03 Å)", "Fe": "1 N at 1.83 Å, 3 P (1 at 2.35 and 2 at 2.37 Å) and 3 Fe (2 at 2.63 and 1 at 2.76 Å) [FeNP₃ tetrahedron, angles 97 to 115°]", "P": "6 Fe (2 at 2.35 and 4 at 2.37 Å) and 3 Ca (1 at 2.94 and 2 at 3.03 Å)", "N": "2 Fe at 1.83 Å (180° apart) and 4 Ca at 2.51 Å"}, "shortest_distances_of_other_pairs_Å": {"Ca–Fe": 3.07, "Ca–Ca": 3.54}, "lowest_mixture_of_other_formulas": [{"formula": "CaFePN", "space_group": "P4/nmm", "share_of_atoms": 0.8, "formation_energy_eV_per_atom": -1.017, "structure_is_by_analogy": true}, {"formula": "Fe", "share_of_atoms": 0.2}], "energy_above_that_mixture_meV_per_atom": 5}, "notes_on_the_results": {"notes": ["The states at the Fermi level are averaged over about 0.1 eV. Its bands overlap so little that this average may be what gives it most of them, so they and the Sommerfeld coefficient are only rough.", "Through its 3 P and 4 N, Ca shares faces with 2 Ca, edges with 2 Ca and 10 Fe, and corners with 8 Ca and 6 Fe. Through its 3 P and 1 N, Fe shares edges with 5 Ca and 3 Fe, and corners with 3 Ca and 10 Fe (Fe–P/N–Fe 97 to 180°).", "The formation energy is relative to fcc Ca, ferromagnetic bcc Fe, black P (measured enthalpies usually start from red P or else from white P, which lies higher) and N₂ molecules.", "The relaxed crystal is itself among the listed phases, one from Alexandria.", "It has no gap, as the valence and conduction bands overlap, by at least 0.07 eV.", "Its bands, in r²SCAN, touch or overlap only slightly, and that functional can close a real gap."]}, "run_times": {"relaxation_and_ground_state": ["The learned potential PET-OMat, first guess at the structure, which DFT may not use (10 atoms): 8 s on 4 vCPUs (AMD EPYC).", "r²SCAN single point, 14 runs (10 atoms): from 9 s (384 k-points, light settings) to 40 s (384 k-points, spin-polarised, light settings) on 4 vCPUs (AMD EPYC), summing to 6.0 min.", "r²SCAN single point, 19 runs (spin-polarised): from 9 s (10 atoms, 324 k-points, light settings) to 28 s (10 atoms, 384 k-points, light settings) on 16 vCPUs (AMD EPYC), summing to 5.0 min.", "r²SCAN relaxation, 6 runs: from 10 s (10 atoms, 324 k-points, 5 steps) to 46 s (20 atoms, 160 k-points, spin-polarised, 8 steps) on 16 vCPUs (AMD EPYC), summing to 2.3 min.", "r²SCAN single point with band energies, 3 runs (20 atoms, 336 k-points, spin-polarised): from 30 s (bands at 34 k-points) to 53 s (bands at 172 k-points) on 16 vCPUs (AMD EPYC), summing to 2.0 min.", "Together these used 2.9 vCPU-hours."]}}